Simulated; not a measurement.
{"formula": "Sc2CoNi2", "space_group": "Immm", "property": "magnetocrystalline anisotropy and orbital moments", "method": {"name": "r²SCAN with spin–orbit coupling, in the projected form, by second variation, summed by tetrahedra", "program": "dft", "known_error": "On 20 ferromagnetic metals in our tests, given their measured structures and orders, it had the measured easy direction for 16 and the anisotropy constant within a factor of two for 10, but another order can reverse its sign. r²SCAN has no unique form for spins that can tilt. On 60 random magnets with small cells, in the DFT code but with smearing, older PAW data and coarser k-meshes, the spin–orbit part in its multicollinear form, which we trust less, differed from the projected form's by a median of 21%, and had the other sign for 6. In the projected form, second variation came within 10% of self-consistent runs for 56 of the 58 of those that had both."}, "notes": ["The anisotropy is for 0 K, and includes the dipolar energy. We haven't tested the orbital moments against measurements.", "The remaining notes are on the crystal's structure and ground state.", "r²SCAN puts the magnetic metals Cr, Fe and Co too low in energy beside many of their compounds, so one that has been made can seem unstable, most of all where that element is among its competing phases.", "r²SCAN can give a metal moments that are too large, or that the real one lacks, and can choose the wrong order."], "caution": "Some of these results are doubtful; see the notes after them.", "values": {"anisotropy_constant_MJ_per_m3": 0.025, "anisotropy_energy_meV_per_magnetic_atom": 0.012, "easy_axis": "a", "hard_axis": "c", "direction_is_clear_of_the_k_point_error": true, "orbital_moments_μB": {"spins along a": {"Sc": -0.006, "Co": 0.083, "Ni": 0.019}, "spins along b": {"Sc": -0.001, "Co": 0.08, "Ni": 0.024}}}, "structure": {"cell": {"a": 4.002, "b": 4.891, "c": 7.793}, "sites": [["Sc", "4i", 0, 0, 0.3028], ["Co", "2b", 0, 0.5, 0.5], ["Ni", "4g", 0, 0.2562, 0]], "relaxed_in": "r²SCAN", "starting_structure": "a calculated one from the Alexandria database"}, "ground_state": {"method": "r²SCAN", "program": "dft", "energy_above_hull_meV_per_atom": 85, "magnetic_order": "antiferromagnetic"}, "notes_on_the_results": {"notes": ["In the calculated order, spins are parallel out to 4.89 Å, and opposed in half of the Co–Co pairs at 5.02 Å and in none at 6.32 Å. The real crystal's pattern can be another.", "Spin–orbit coupling is added to the collinear state by second variation. In r²SCAN the spin moments within atomic spheres are Sc ±0.16 and ±0.09; Co ±1.82; Ni ±0.36 μB. The magnetic atoms are taken to be those of Co.", "The easiest direction is a. Spins along b cost 0.0119 meV per magnetic atom more, and along c, the hardest, 0.0379. The barrier between the first two is K = 0.0250 MJ/m³, to within about 0.0085 from the k-points and how they are summed.", "In meV per magnetic atom, the energy along b less that along a is made of −0.0117 from spin–orbit coupling in second variation with smearing, +0.0075 from removing the smearing and +0.0161 from the dipolar fields between the atoms (without a sample's shape). Half the change in each element's spin–orbit energy is Sc +0.0046, Co +0.0639, Ni −0.0782. That splits what two elements cause together equally between them, and would add up to the first part if second order were exact. The shares leave out what removing the smearing adds, so they are at best a rough guide to which element causes the anisotropy.", "Orbital moments are means over a site's atoms, projected on orthogonalised (Löwdin) atomic orbitals, in second variation, and positive where parallel to the atom's spin.", "The elements' parts nearly cancel, so second variation may be far off a self-consistent result.", "The dipolar part is summed over the spin density of the run without spin–orbit coupling. It leaves out each atom's field on itself, taking an atom to be all the points that lie nearest to it. With touching spheres as the atoms, it would be +0.0184 meV per magnetic atom, in place of +0.0161.", "In its projected form, r²SCAN sees the spin density only along the direction that is being tested, so a tilt of the spins away from that direction has no exchange field.", "The finest k-mesh has 1,152 points. The directions' energies are summed on it by tetrahedra, which have no smearing but converge more slowly with the k-mesh. The density, the spin and orbital moments and the elements' shares have a Gaussian smearing of 0.1 eV. The PAW data and the cutoff, of 561 eV, are the defaults of the DFT code."]}, "run_times": {"this_property": ["r²SCAN single point (20 atoms, 144 k-points, spin-polarised): 34 s on 8 vCPUs (Intel Xeon).", "NumPy and SciPy, dipolar sum over the spin density: 6 s on 8 vCPUs (Intel Xeon).", "r²SCAN single point with force-theorem magnetic anisotropy, continued from the converged state, 2 runs (20 atoms, 144 k-points, spin-polarised): 2.0 min and 6.5 min (1,152-point k-mesh for the non-self-consistent bands) on 8 vCPUs (Intel Xeon).", "Together these used 74 vCPU-minutes."]}}